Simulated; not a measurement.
{"formula": "BiSbAs", "space_group": "Cm", "property": "Mössbauer parameters", "of": {"nucleus": "121Sb"}, "method": {"name": "r²SCAN+rVV10", "program": "dft", "known_error": "These runs use's own PAW data, which differ from the ground state's."}, "notes": ["The parameters are for atoms at rest. Velocities are for the γ ray of 37.13 keV. The coupling is eQVzz, for the ground level's tabulated quadrupole moment Q of −543 mb (Stone, IAEA, INDC(NDS)-0833, 2021). A site's number counts its element's sites in the structure's order.", "Spin–orbit coupling is left out, which can move the gradients at and beside Bi and Sb. In our tests it moved some heavy elements' by next to nothing, and Bi's in Bi₂Se₃ by over half."], "structure": {"cell": {"a": 18.7, "b": 4.23, "c": 4.466, "beta": 99.22}, "sites": [["Bi", "2a", 0, 0, 0], ["Bi", "2a", 0.3406, 0, 0.3253], ["Sb", "2a", 0.1611, 0, 0.0759], ["Sb", "2a", 0.6755, 0, 0.6466], ["As", "2a", 0.4931, 0, 0.4132], ["As", "2a", 0.8226, 0, 0.7277]], "relaxed_in": "r²SCAN+rVV10", "starting_structure": "a calculated one from the Alexandria database"}, "values": {"sites": {"Sb1": {"isomer_shift_mm_per_s": -2.04, "quadrupole_coupling_mm_per_s": 3.4, "Vzz_1e21_V_per_m2": -7.75, "asymmetry": 0.21, "Vzz_axis": "at 80° to its shortest bond (to Sb)"}, "Sb2": {"isomer_shift_mm_per_s": -2.95, "quadrupole_coupling_mm_per_s": -4.05, "Vzz_1e21_V_per_m2": 9.23, "asymmetry": 0.67, "Vzz_axis": "at 17° to its shortest bond (to As)"}}, "mean_isomer_shift_mm_per_s": -2.5}, "ground_state": {"method": "r²SCAN+rVV10", "program": "dft", "energy_above_hull_meV_per_atom": null, "magnetic_order": "none"}, "notes_on_the_results": {"notes": ["By Löwdin's projections in the DFT code, Sb1's valence shell holds 1.75 s and 3.27 p electrons, of which the p orbital along the axis of Vzz holds 1.15 electrons, and the two across it 1.06 each on average; Sb2's valence shell holds 1.78 s and 3.06 p electrons, of which the p orbital along the axis of Vzz holds 0.95 electrons, and the two across it 1.06 each on average. These counts move charge from anions to cations, so they compare only between sites with like neighbours, and to about 0.03 electron. In our tests an imbalance of under 0.2 electron followed the gradient poorly. In a few test crystals an s electron was worth about −19 mm/s of shift, and a p electron +1.", "The isomer shift is against InSb, from the density at the nucleus by a straight line that is fitted to the measured shifts of 16 sites. How well it ranks similar crystals hasn't been tested.", "The remaining notes are on the crystal's structure and ground state.", "We don't give the energy above the hull, which is in doubt."]}, "run_times": {"this_property": ["r²SCAN+rVV10 single point with electric field gradients (6 atoms, 2,352 k-points): 2.0 min on 16 vCPUs (Intel Xeon).", "r²SCAN+rVV10 single point with electric field gradients on a coarser k-mesh as a check (6 atoms, 1,125 k-points): 4.1 min on 4 vCPUs (Intel Xeon).", "r²SCAN+rVV10 single point (6 atoms, 243 k-points): 37 s on 4 vCPUs (AMD EPYC).", "Together these used 50 vCPU-minutes."]}}